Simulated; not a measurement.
{"formula": "SrNi4P2", "space_group": "Cmmm", "property": "orbital make-up of the electronic states", "method": {"name": "r²SCAN, with Löwdin's projections of the states", "program": "our DFT code", "known_error": "In our tests on 61 crystals, our DFT code and VASP agreed within 0.05 eV on a centre and 1 point on a share nine times in ten, but another choice of orbitals often changes a share by 10 to 60% of itself, and typically moves a centre by 0.1 eV, or by 0.3 for an early metal's d and 0.7 for a metal's p."}, "notes": ["Our DFT code projects the states on free atoms' orbitals, made orthogonal by Löwdin's method, and our own script averages over energy, so counts and shares are approximate.", "A shell's centre is the mean energy of the middle 80% of its filled states, over all its element's atoms, and its marks are the means around their 10% and 90% points. Its count includes its share of the bonds, so a formally empty shell has one too.", "Energies are from the Fermi level, and states are counted down to −12 eV, or −17 for P 3p. A shell may have gaps between its marks, so its centre is a mean and needn't be a level. Weight in a distant band can pull a mark far out, and the centre too.", "Densities of states are of both spins, and are converged to about 5%, except beside narrow peaks and in dips. Those at the Fermi level are averaged over about 0.1 eV, so beside a steep edge they take in its tail.", "The rest of the states lies in shells that aren't named, such as most elements' outer s, or in no orbital, as between the atoms. Most metals' empty p shells aren't projected on, so their neighbours' counts and shares take in part of that weight.", "The empty d shell of Sr is projected on for the shares, and not for the counts.", "The d shell of Sr is wide enough to take in part of the neighbours' states, so its weight at the Fermi level can be too high."], "structure": {"cell": {"a": 3.897, "b": 13.765, "c": 3.894}, "sites": [["Sr", "2a", 0, 0, 0], ["Ni", "4i", 0, 0.3067, 0], ["Ni", "4j", 0, 0.1936, 0.5], ["P", "4j", 0, 0.3765, 0.5]], "relaxed_in": "r²SCAN", "starting_structure": "a calculated one from the Alexandria database"}, "values": {"filled_shells": {"Ni 3d": {"electrons_per_atom": 8.9, "centre_eV": -2.03, "lower_mark_eV": -4.1, "upper_mark_eV": -0.6}, "P 3p": {"electrons_per_atom": 4.1, "centre_eV": -4.44, "lower_mark_eV": -6.3, "upper_mark_eV": -1.2}}, "states_at_the_fermi_level_per_eV_per_atom": 0.8, "mean_states_per_eV_per_atom_in_ranges_from_the_fermi_level": {"−1.5 to 0 eV": 1.3, "−0.3 to 0 eV": 0.95, "0 to 0.3 eV": 0.62, "0 to 1.5 eV": 0.44}, "shares_at_the_fermi_level_percent": {"Ni 3d": 68, "P 3p": 19, "Sr 4d": 5, "the rest": 8}, "states_at_the_fermi_level_per_eV_per_atom_of_its_element": {"Sr 4d": 0.3, "Ni 3d": 0.96, "P 3p": 0.53}}, "ground_state": {"method": "r²SCAN", "program": "our DFT code", "energy_above_hull_meV_per_atom": 72, "magnetic_order": "none"}, "notes_on_the_results": {"notes": ["Within 1.5 eV of the Fermi level the density of states, per eV and atom and averaged over about 0.1 eV, is highest (2.52) at −1.00 eV. It stays above half of that from −1.18 to −0.83 eV. Within 1.5 eV of the Fermi level it is lowest (0.34) at +1.35 eV."]}, "run_times": {"this_property": ["Our DFT code, r²SCAN single point with density of states, 2 runs (7 atoms, 900 k-points, 5,508-point k-mesh for the density of states): 26 to 31 s each on 16 vCPUs (AMD EPYC).", "Of these, the runs added for the analysis of the shells (methods run: r²SCAN) used 6.9 vCPU-minutes.", "Of these, the runs added for the analysis of the Fermi level (methods run: r²SCAN) used 8.3 vCPU-minutes.", "A calculation may also rest on runs that weren't added for it."]}}